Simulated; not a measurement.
{"formula": "Ba2PdAg", "space_group": "P4/mmm", "property": "orbital make-up of the electronic states", "method": {"name": "r²SCAN, with Löwdin's projections of the states", "program": "our DFT code", "known_error": "In our tests on 61 crystals, our DFT code and VASP agreed within 0.05 eV on a centre and 1 point on a share nine times in ten, but another choice of orbitals often changes a share by 10 to 60% of itself, and typically moves a centre by 0.1 eV, or by 0.3 for an early metal's d and 0.7 for a metal's p."}, "notes": ["Our DFT code projects the states on free atoms' orbitals, made orthogonal by Löwdin's method, and our own script averages over energy, so counts and shares are approximate.", "A shell's centre is the mean energy of the middle 80% of its filled states, over all its element's atoms, and its marks are the means around their 10% and 90% points. Its count includes its share of the bonds, so a formally empty shell has one too.", "Energies are from the Fermi level, and states are counted down to −12 eV, or −17 for Ba 5p. A shell may have gaps between its marks, so its centre is a mean and needn't be a level. Weight in a distant band can pull a mark far out, and the centre too.", "Densities of states are of both spins, and are converged to about 5%, except beside narrow peaks and in dips. Those at the Fermi level are averaged over about 0.1 eV, so beside a steep edge they take in its tail.", "The rest of the states lies in shells that aren't named, such as most elements' outer s, or in no orbital, as between the atoms. Most metals' empty p shells aren't projected on, so their neighbours' counts and shares take in part of that weight.", "The empty d shell of Ba is projected on for the shares, and not for the counts.", "The d shell of Ba is wide enough to take in part of the neighbours' states, so its weight at the Fermi level can be too high.", "These states are calculated without spin–orbit coupling, which would split Ba 5p."], "caution": "The crystal's structure or ground state is in some doubt; see the notes after the results.", "values": {"filled_shells": {"Ba 5p": {"electrons_per_atom": 6.0, "centre_eV": -14.21, "lower_mark_eV": -14.6, "upper_mark_eV": -13.8}, "Pd 4d": {"electrons_per_atom": 9.7, "centre_eV": -2.62, "lower_mark_eV": -3.0, "upper_mark_eV": -2.2}, "Ag 4d": {"electrons_per_atom": 9.9, "centre_eV": -4.95, "lower_mark_eV": -5.1, "upper_mark_eV": -4.8}}, "states_at_the_fermi_level_per_eV_per_atom": 0.54, "mean_states_per_eV_per_atom_in_ranges_from_the_fermi_level": {"−1.5 to 0 eV": 0.29, "−0.3 to 0 eV": 0.47, "0 to 0.3 eV": 0.56, "0 to 1.5 eV": 0.79}, "shares_at_the_fermi_level_percent": {"Ba 5d": 68, "Pd 4d": 4, "Ag 4d": 1, "the rest": 27}, "states_at_the_fermi_level_per_eV_per_atom_of_its_element": {"Ba 5d": 0.74, "Pd 4d": 0.089, "Ag 4d": 0.018}}, "structure": {"cell": {"a": 3.953, "c": 7.98}, "sites": [["Ba", "2g", 0, 0, 0.2326], ["Pd", "1c", 0.5, 0.5, 0], ["Ag", "1d", 0.5, 0.5, 0.5]], "relaxed_in": "r²SCAN", "starting_structure": "a calculated one from the Alexandria database"}, "ground_state": {"method": "r²SCAN", "program": "our DFT code", "energy_above_hull_meV_per_atom": 35, "magnetic_order": "none"}, "notes_on_the_results": {"notes": ["Within 1.5 eV of the Fermi level the density of states, per eV and atom and averaged over about 0.1 eV, is highest (1.28) at the upper end of that range. Within 1.5 eV of the Fermi level it is lowest (0.028) at −0.95 eV.", "The remaining notes are on the crystal's structure and ground state.", "Another structure of this formula, one from OQMD in space group P2_1/m, lies 33 meV per atom below the crystal."]}, "run_times": {"this_property": ["Our DFT code, r²SCAN single point with density of states, 2 runs (4 atoms, 405 k-points, 2,601-point k-mesh for the density of states): 32 to 39 s each on 4 vCPUs (Intel Xeon).", "Of these, the runs added for the analysis of the shells (methods run: r²SCAN) used 2.6 vCPU-minutes.", "Of these, the runs added for the analysis of the Fermi level (methods run: r²SCAN) used 2.1 vCPU-minutes.", "A calculation may also rest on runs that weren't added for it."]}}